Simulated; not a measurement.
{"formula": "Zr5Pt", "space_group": "P4/mmm", "property": "orbital make-up of the electronic states", "method": {"name": "r²SCAN, with Löwdin's projections of the states", "program": "our DFT code", "known_error": "In our tests on 61 crystals, our DFT code and VASP agreed within 0.05 eV on a centre and 1 point on a share nine times in ten, but another choice of orbitals often changes a share by 10 to 60% of itself, and typically moves a centre by 0.1 eV, or by 0.3 for an early metal's d and 0.7 for a metal's p."}, "notes": ["Our DFT code projects the states on free atoms' orbitals, made orthogonal by Löwdin's method, and our own script averages over energy, so counts and shares are approximate.", "A shell's centre is the mean energy of the middle 80% of its filled states, over all its element's atoms, and its marks are the means around their 10% and 90% points. Its count includes its share of the bonds, so a formally empty shell has one too.", "Energies are from the Fermi level, and states are counted down to −12 eV, or −17 for Zr 4d. A shell may have gaps between its marks, so its centre is a mean and needn't be a level. Weight in a distant band can pull a mark far out, and the centre too.", "Densities of states are of both spins, and are converged to about 5%, except beside narrow peaks and in dips. Those at the Fermi level are averaged over about 0.1 eV, so beside a steep edge they take in its tail.", "The rest of the states lies in shells that aren't named, such as most elements' outer s, or in no orbital, as between the atoms. Most metals' empty p shells aren't projected on, so their neighbours' counts and shares take in part of that weight.", "These states are calculated without spin–orbit coupling, which would split Pt 5d."], "values": {"filled_shells": {"Zr 4d": {"electrons_per_atom": 3.1, "centre_eV": -1.54, "lower_mark_eV": -3.8, "upper_mark_eV": -0.3}, "Pt 5d": {"electrons_per_atom": 8.9, "centre_eV": -4.15, "lower_mark_eV": -5.1, "upper_mark_eV": -2.3}}, "states_at_the_fermi_level_per_eV_per_atom": 1.09, "mean_states_per_eV_per_atom_in_ranges_from_the_fermi_level": {"−1.5 to 0 eV": 1.11, "−0.3 to 0 eV": 0.88, "0 to 0.3 eV": 1.3, "0 to 1.5 eV": 1.17}, "shares_at_the_fermi_level_percent": {"Zr 4d": 81, "Pt 5d": 3, "the rest": 16}, "states_at_the_fermi_level_per_eV_per_atom_of_its_element": {"Zr 4d": 1.06, "Pt 5d": 0.2}}, "structure": {"cell": {"a": 3.329, "c": 11.725}, "sites": [["Zr", "1a", 0, 0, 0], ["Zr", "2g", 0, 0, 0.359], ["Zr", "2h", 0.5, 0.5, 0.1832], ["Pt", "1d", 0.5, 0.5, 0.5]], "relaxed_in": "r²SCAN", "starting_structure": "a calculated one from the Alexandria database"}, "ground_state": {"method": "r²SCAN", "program": "our DFT code", "energy_above_hull_meV_per_atom": 73, "magnetic_order": "none"}, "notes_on_the_results": {"notes": ["Within 1.5 eV of the Fermi level the density of states, per eV and atom and averaged over about 0.1 eV, is highest (1.35) at +1.15 eV. Within 1.5 eV of the Fermi level it is lowest (0.81) at −0.25 eV."]}, "run_times": {"this_property": ["Our DFT code, r²SCAN single point with density of states (6 atoms, 363 k-points, 2,400-point k-mesh for the density of states): 36 s on 4 vCPUs (AMD EPYC)."]}}